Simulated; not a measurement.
{"formula": "LaCeAg2O2Se2", "space_group": "P4mm", "property": "effective masses", "method": {"name": "r²SCAN without spin–orbit coupling or phonons, as the bare bands' conductivity masses, averaged over each edge's carriers at 300 K", "program": "The DFT code and BoltzTraP2 26.3.1", "known_error": "We have no test on magnets or on bands as narrow as its holes', whose masses depend strongly on the functional, and whose real carriers often hop as small polarons."}, "notes": ["A carrier's mass is the harmonic mean over directions.", "The distance to the next band is the least at one k-point, among the states within 0.1 eV of the edge.", "The masses are averaged over magnetic domains.", "The moments are held in their order, which a real crystal may have lost at 300 K. Another order, even of nearly the same energy, can halve or double a heavy mass.", "Values are capped at 50 mₑ. A heavier mass is only rough, and the interpolation's noise can make it far too light.", "The remaining notes are on the crystal's structure and ground state.", "r²SCAN leaves the 4f electron of trivalent Ce at the Fermi level, which can make an insulator a metal. A partly filled 4f shell has several states in r²SCAN, and a calculation can end in one that is up to 0.1 eV per atom above the lowest.", "Beside the open 4f shell of trivalent Ce, Eu or Yb, the gap in r²SCAN usually opens at the 4f levels, and was 4 to 8 times too narrow in our tests on five oxides.", "r²SCAN can choose the wrong magnetic order, or give one to a crystal that really has none."], "caution": "Some of these results are doubtful; see the notes after them.", "values": {"electron_mass_mₑ": 0.32, "electron_masses_by_direction_mₑ": {"in the ab plane": 0.3, "along c": 0.37}, "electron_density_of_states_mass_mₑ": 0.31, "effective_density_of_conduction_states_at_300_K_per_cm3": 4.2e+18, "distance_to_the_next_conduction_band_of_its_spin_eV": 0.55, "hole_mass_mₑ": "over 50", "hole_masses_by_direction_mₑ": {"in the ab plane": 46, "along c": "over 50"}, "hole_density_of_states_mass_mₑ": 20, "effective_density_of_valence_states_at_300_K_per_cm3": 2.2e+21, "distance_to_the_next_valence_band_of_its_spin_eV": 1.49}, "structure": {"cell": {"a": 4.111, "c": 9.4}, "sites": [["Ag", "2c", 0.5, 0, 0], ["La", "1a", 0, 0, 0.3736], ["Ce", "1b", 0.5, 0.5, 0.6286], ["O", "2c", 0.5, 0, 0.5035], ["Se", "1a", 0, 0, 0.8029], ["Se", "1b", 0.5, 0.5, 0.199]], "relaxed_in": "r²SCAN", "starting_structure": "a calculated one from the Open Quantum Materials Database"}, "ground_state": {"method": "r²SCAN", "program": "dft", "energy_above_hull_meV_per_atom": 15, "magnetic_order": "antiferromagnetic", "kind_of_order_is_decided_in_this_method": false}, "notes_on_the_results": {"notes": ["Holes: 46.4 mₑ in the ab plane and 5800 along c, with a harmonic mean of 69. Their density-of-states mass, with all bands and valleys, is 19.6 mₑ. At the edge's own wavevector, the next band of its spin lies 1.66 eV lower. Among the states within 0.1 eV of the edge, that vertical distance falls to about 1.49 eV.", "HSE06 puts a band edge in another valley, so the masses may differ from these.", "The gap of these bands, 0.18 eV, is well under HSE06's, 1.91, so their edges may be other states than the real ones, or have other shapes.", "The conduction band may be cerium's 4f, which r²SCAN misplaces.", "The magnetic cell is twice as large as the crystal's primitive cell. That folds the bands, so the next band can be the same one, brought from another wavevector.", "The remaining notes are on the crystal's structure and ground state.", "The magnetic order is undecided, since the states that were compared may fill their orbitals differently."]}, "run_times": {"this_property": ["r²SCAN single point with band energies, 6 runs (16 atoms, 120 k-points, spin-polarised): from 1.7 min (bands at 36 k-points) to 4.5 min (bands at 320 k-points) on 16 vCPUs (Intel Xeon), summing to 15 min.", "BoltzTraP2, band interpolation and Boltzmann transport (16 atoms, 4 bands, 166 irreducible k-points): 6 s on 4 vCPUs (Intel Xeon).", "Together these used 4.1 vCPU-hours."]}}